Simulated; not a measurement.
{"formula": "CaYbGe2N4", "space_group": "I-4", "property": "orbital make-up of the electronic states", "method": {"name": "r²SCAN, with Löwdin's projections of the states", "program": "our DFT code", "known_error": "In our tests on 61 crystals, our DFT code and VASP agreed within 0.05 eV on a centre and 1 point on a share nine times in ten, but another choice of orbitals often changes a share by 10 to 60% of itself, and typically moves a centre by 0.1 eV, or by 0.3 for an early metal's d and 0.7 for a metal's p."}, "notes": ["Our DFT code projects the states on free atoms' orbitals, made orthogonal by Löwdin's method, and our own script averages over energy, so counts and shares are approximate.", "A shell's centre is the mean energy of the middle 80% of its filled states, over all its element's atoms, and its marks are the means around their 10% and 90% points. Its count includes its share of the bonds, so a formally empty shell has one too.", "What a shell has below the lowest energy that is counted, as in the 2s bands of N, O and F, is left out, so its count can be short.", "Energies are from the valence-band top, and states are counted down to −12 eV, or −17 for Ge 4s. A shell may have gaps between its marks, so its centre is a mean and needn't be a level. Weight in a distant band can pull a mark far out, and the centre too.", "The shares of the highest filled and the lowest empty state are means over any states that are degenerate with them. Those within 0.3 eV can differ, since a flatter band nearby can outweigh that state.", "The empty d shell of Ca is projected on for the shares, and not for the counts.", "The d shells of Ca and Yb are wide enough to take in part of the neighbours' states, so their weight in the filled states can be too high.", "These states are calculated without spin–orbit coupling, which would split Yb 4f, and could mix or swap the make-up of the band edges.", "The remaining notes are on the crystal's structure and ground state.", "r²SCAN binds trivalent Yb too weakly, by about 0.6 eV for each Yb atom beyond its usual error, and divalent YbCl₂ by 0.4, in our tests against measurement.", "r²SCAN puts ytterbium's filled 4f states too high, so the real gap may be much wider than r²SCAN's.", "With spin–orbit coupling a gap in r²SCAN is usually too narrow, so it needn't be nearer the real one than the gap without."], "caution": "Some of these results are doubtful; see the notes after them.", "values": {"filled_shells": {"Yb 5d": {"electrons_per_atom": 1.0, "centre_eV": -5.27, "lower_mark_eV": -8.6, "upper_mark_eV": -3.6}, "Yb 4f": {"electrons_per_atom": 13.9, "centre_eV": -0.07, "lower_mark_eV": -0.1, "upper_mark_eV": 0.0}, "Ge 4s": {"electrons_per_atom": 0.6, "centre_eV": -9.94, "lower_mark_eV": -11.4, "upper_mark_eV": -6.4}, "Ge 4p": {"electrons_per_atom": 1.3, "centre_eV": -6.8, "lower_mark_eV": -9.2, "upper_mark_eV": -4.6}, "N 2p": {"electrons_per_atom": 4.4, "centre_eV": -5.27, "lower_mark_eV": -8.8, "upper_mark_eV": -3.7}}, "shares_within_0.3_eV_of_the_valence_band_top_percent": {"Yb 4f": 98, "N 2p": 1}, "shares_within_0.3_eV_of_the_conduction_band_bottom_percent": {"Yb 4f": 14, "N 2p": 10, "Ge 4s": 9, "Yb 5d": 2, "Ca 3d": 1, "the rest": 65}, "shares_of_the_highest_filled_state_percent": {"Yb 4f": 97, "N 2p": 1, "Ca 3d": 1, "Yb 5d": 1}, "shares_of_the_lowest_empty_state_percent": {"Yb 4f": 26, "Ge 4s": 8, "N 2p": 5, "Yb 5d": 1, "the rest": 59}}, "structure": {"cell": {"a": 5.414, "c": 7.187}, "sites": [["Ca", "2a", 0, 0, 0], ["Yb", "2c", 0, 0.5, 0.25], ["Ge", "2b", 0, 0, 0.5], ["Ge", "2d", 0, 0.5, 0.75], ["N", "8g", 0.1713, 0.2499, 0.6248]], "relaxed_in": "r²SCAN", "starting_structure": "a calculated one from the Open Quantum Materials Database"}, "ground_state": {"method": "r²SCAN", "program": "our DFT code", "energy_above_hull_meV_per_atom": 54, "magnetic_order": "none"}, "notes_on_the_results": {"notes": ["The rest of the states lies in shells that aren't named, such as most elements' outer s, or in no orbital, as between the atoms. At the conduction-band bottom it is so large that the named shells are a poor description. Most metals' empty p shells aren't projected on, so their neighbours' counts and shares take in part of that weight.", "The remaining notes are on the crystal's structure and ground state.", "Spin–orbit coupling takes the ground state's density of states at the Fermi level from 0.00 to 0.93 per eV per atom."]}, "run_times": {"this_property": ["Our DFT code, r²SCAN single point with density of states, 2 runs (8 atoms, 8×8×8 k-mesh, 15×15×15 k-mesh for the density of states): 42 to 46 s each on 16 vCPUs (Intel Xeon).", "Of these, the runs added for the analysis of the shells (methods run: r²SCAN) used 11 vCPU-minutes.", "Of these, the runs added for the analysis of the band edges (methods run: r²SCAN) used 12 vCPU-minutes.", "A calculation may also rest on runs that weren't added for it."]}}